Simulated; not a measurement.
{"formula": "V8C3N2", "space_group": "C2/m", "property": "electric field gradients and quadrupole couplings", "method": {"name": "r²SCAN", "program": "dft", "known_error": "In our tests on 74 crystals, 83 quadrupole couplings of various elements lay typically 10% from the measured ones, and within 25% four times in five, though small ones can be far off."}, "notes": ["The gradients are for atoms at rest. Vzz is the tensor's principal value of largest size. A coupling is the size of eQVzz/h, for the isotope's tabulated quadrupole moment Q (Stone, IAEA, INDC(NDS)-0833, 2021). A site's number counts its element's sites in the structure's order."], "caution": "Some of these results are doubtful; see the notes after them.", "values": {"sites": {"V1": {"Vzz_1e21_V_per_m2": -1.66, "asymmetry": 0.52, "Vzz_axis": "at 77° to its shortest bond (to C)", "isotope": "51V", "quadrupole_coupling_size_MHz": 2.08, "highest_NQR_line_MHz": 0.434}, "V2": {"Vzz_1e21_V_per_m2": 1.54, "asymmetry": 0.55, "Vzz_axis": "towards a neighbouring N", "isotope": "51V", "quadrupole_coupling_size_MHz": 1.94, "highest_NQR_line_MHz": 0.402}, "V3": {"Vzz_1e21_V_per_m2": 2.77, "asymmetry": 0.71, "Vzz_axis": "towards a neighbouring N", "isotope": "51V", "quadrupole_coupling_size_MHz": 3.49, "highest_NQR_line_MHz": 0.708}, "C1": {"Vzz_1e21_V_per_m2": -0.45, "asymmetry": 0.18}, "C2": {"Vzz_1e21_V_per_m2": 0.23, "asymmetry": 0.77}, "N": {"Vzz_1e21_V_per_m2": -0.49, "asymmetry": 0.81, "isotope": "14N", "quadrupole_coupling_size_MHz": 0.244, "highest_NQR_line_MHz": 0.233}}}, "structure": {"cell": {"a": 9.946, "b": 5.733, "c": 4.96, "beta": 110.19}, "sites": [["V", "4i", 0.1244, 0, 0.751], ["V", "4i", 0.374, 0, 0.2607], ["V", "8j", 0.1246, 0.2448, 0.2582], ["C", "2a", 0, 0, 0], ["C", "4h", 0, 0.251, 0.5], ["N", "4i", 0.2509, 0, 0.5007]], "relaxed_in": "r²SCAN", "starting_structure": "a calculated one from the Alexandria database"}, "ground_state": {"method": "r²SCAN", "program": "dft", "energy_above_hull_meV_per_atom": 85, "magnetic_order": "none"}, "notes_on_the_results": {"notes": ["By Löwdin's projections, V1's d orbitals hold 3.88 electrons, and dxy + dx²−y² − (dxz + dyz)/2 − dz² is +0.09, with z along the axis of Vzz; V2's d orbitals hold 3.87 electrons, and dxy + dx²−y² − (dxz + dyz)/2 − dz² is +0.10, with z along the axis of Vzz; V3's d orbitals hold 3.86 electrons, and dxy + dx²−y² − (dxz + dyz)/2 − dz² is +0.05, with z along the axis of Vzz. These counts move charge from anions to cations, so they compare only between sites with like neighbours, and to about 0.03 electron. A positive imbalance makes Vzz more positive, but uneven p orbitals, which aren't counted, often outweigh it.", "At C1, C2 and N, a coarser mesh of k-points may change the gradient by up to a quarter, or by 0.04 × 10²¹ V/m² where it is small.", "Where the asymmetry is near 1, Vzz's sign and axis say little."]}, "run_times": {"this_property": ["r²SCAN single point with electric field gradients, 2 runs (13 atoms): 10 s (675 k-points) and 17 s (1,512 k-points) on 16 vCPUs (AMD EPYC).", "r²SCAN single point (13 atoms, 675 k-points): 13 s on 16 vCPUs (AMD EPYC).", "Together these used 11 vCPU-minutes."]}}